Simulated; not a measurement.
{"formula": "MnF2", "space_group": "P4_2/mnm", "property": "the optical frequencies, with the atoms that move in each", "method": {"name": "lattice dynamics at Γ, starting from the crystal as relaxed in revPBE", "program": "our DFT code", "run_in": "revPBE", "as_run": ["Our DFT code calculated the vibrations at Γ by perturbation theory in revPBE, for the relaxed crystal, in its magnetic order."], "in_general": "The harmonic frequencies at the zone centre of the primitive cell are calculated in the ground state's own method and magnetic order, for a metal or an insulator. They leave out the longitudinal shift, anharmonicity and the rest of the zone, so they can't show that a crystal is stable. Against 15 or more crystals' measurements, r²SCAN's and HSE06's highest frequency was typically 2 or 3% off, more if soft. Our DFT code gives the force constants, or VASP the forces on displaced atoms, from which our own scripts take them. The scripts impose the crystal's symmetry and the acoustic sum rule, and find the modes."}, "notes": ["Our DFT code calculated the vibrations at Γ by perturbation theory in revPBE, for the relaxed crystal, in its magnetic order."], "values": {"lowest_optical_vibration_at_Γ_in_cm⁻¹": 76, "highest_vibration_at_Γ_without_the_longitudinal_shift_in_cm⁻¹": 421}, "structure": {"cell": {"a": 5.009, "c": 3.352}, "sites": [["Mn", "2a", 0, 0, 0], ["F", "4f", 0.3042, 0.3042, 0]], "relaxed_in": "revPBE", "starting_structure": "a measured one from the Crystallography Open Database"}, "notes_on_the_results": {"notes": ["Optical vibrations at Γ in cm⁻¹, each with the element that has the largest share of its kinetic energy: 76 (100% F), 112 (83% Mn), 155 (×2, 71% F), 190 (×2, 100% F), 220 (100% F), 225 (59% F), 227 (×2, 96% Mn), 266 (100% F), 269 (83% F), 296 (×2, 84% F), 421 (100% F). In a polar crystal these are the transverse frequencies.", "Each element's frequency in cm⁻¹, if one of its atoms moved in every primitive cell, all in step, with the other atoms held, as a root mean square over sites and directions: Mn 175 and F 233. That leaves out the forces between an atom and its own copies, the nearest 3.4 Å away, so an atom that moved alone could be far faster. The root mean square of all the frequencies at Γ, with the three acoustic ones as zero, is 216 cm⁻¹."]}, "run_times": {"this_calculation": ["Our DFT code, revPBE DFPT Γ-point phonons with their ground state (6 atoms, 160 k-points, spin-polarised): 32 s on 16 vCPUs (Intel Xeon)."]}}